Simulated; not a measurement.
{"formula": "C16H12BrNO2", "space_group": "P-1", "property": "band gap", "method": {"name": "HSE06, without phonons or spin–orbit coupling, but for the values that name the coupling", "program": "dft", "known_error": ""}, "notes": ["HSE06's band edges were sought on its k-mesh, at points where the ground state's bands lie at or near their edges, and where its own levels pointed to a narrower gap. So a place that symmetry doesn't fix is usually taken from those bands, and is only rough.", "Coordinates of k are in the reciprocal axes of the conventional cell."], "structure": {"cell": {"a": 5.413, "b": 10.036, "c": 12.123, "alpha": 88.14, "beta": 82.52, "gamma": 76.53}, "sites": [["C", "2i", 0.0183, 0.5024, 0.3168], ["C", "2i", 0.0758, 0.2257, 0.0988], ["C", "2i", 0.0504, 0.3818, 0.3866], ["C", "2i", 0.047, 0.7336, 0.0847], ["C", "2i", 0.103, 0.2869, 0.9953], ["C", "2i", 0.0966, 0.1472, 0.521], ["C", "2i", 0.1002, 0.8563, 0.8757], ["C", "2i", 0.1346, 0.7556, 0.472], ["C", "2i", 0.1545, 0.5467, 0.2273], ["C", "2i", 0.1578, 0.6394, 0.5387], ["C", "2i", 0.12, 0.9246, 0.7642], ["C", "2i", 0.2197, 0.2984, 0.74], ["C", "2i", 0.226, 0.8129, 0.0611], ["C", "2i", 0.2508, 0.8736, 0.9566], ["C", "2i", 0.2827, 0.2831, 0.3807], ["C", "2i", 0.3039, 0.167, 0.447], ["H", "2i", -0.0583, -0.0002, 0.7546], ["H", "2i", 0.1142, 0.0565, 0.5729], ["H", "2i", 0.1942, 0.2406, 0.1609], ["H", "2i", 0.1475, 0.8502, 0.6971], ["H", "2i", 0.2418, 0.3493, 0.9758], ["H", "2i", 0.2972, 0.7699, 0.4142], ["H", "2i", 0.3434, 0.827, 0.1238], ["H", "2i", 0.3382, 0.5645, 0.5337], ["H", "2i", 0.2753, 0.978, 0.7535], ["H", "2i", 0.3877, 0.9374, 0.9381], ["H", "2i", 0.4473, 0.2974, 0.3249], ["H", "2i", 0.485, 0.0921, 0.441], ["O", "2i", 0.2118, 0.4003, 0.6623], ["O", "2i", 0.4012, 0.2025, 0.7437], ["N", "2i", 0.0101, 0.6712, 0.1916], ["Br", "2i", 0.4767, 0.4692, 0.1547]], "relaxed_in": "r²SCAN+rVV10", "starting_structure": "a measured one from the Crystallography Open Database"}, "values": {"band_gap_eV": 3.74, "gap_type": "indirect", "valence_top_at": "near k = (0.22, 0.37, −0.19)", "conduction_bottom_at": "zone-boundary point k = (0.5, 0.5, 0.5)", "least_direct_gap_eV": 3.79, "least_direct_gap_at": "zone-boundary point k = (0.5, 0.5, 0.5)", "band_gap_with_spin_orbit_eV": 3.74}, "ground_state": {"method": "r²SCAN+rVV10", "program": "dft", "energy_above_hull_meV_per_atom": 256, "band_gap_eV": 3.02, "magnetic_order": "none"}, "notes_on_the_results": {"notes": ["Spin–orbit coupling doesn't change the gap in r²SCAN on this structure, and so is taken not to change HSE06's.", "The remaining notes are on the crystal's structure and ground state.", "Its volume ends 9% smaller than in the measured structure from which it began. The calculation leaves out thermal and zero-point expansion."]}, "run_times": {"this_property": ["HSE06 single point with band energies (64 atoms, 12 k-points, bands at 7 k-points): 47 s on 32 vCPUs (Intel Xeon).", "r²SCAN single point, 2 runs (64 atoms): 6 s (16 k-points) and 19 s (72 k-points) on 16 vCPUs (AMD EPYC).", "r²SCAN single point with band energies, 2 runs (64 atoms, 16 k-points): 12 s (bands at 22 k-points) and 19 s (bands at 82 k-points) on 16 vCPUs.", "r²SCAN+SOC single point with band energies (64 atoms, 16 k-points, with a search for the band edges over many further k-points): 20 s on 16 vCPUs (AMD EPYC).", "Together these used 45 vCPU-minutes.", "Of these, the runs added for a study of the band edges with spin–orbit coupling (methods run: r²SCAN, r²SCAN+SOC) used 20 vCPU-minutes.", "A calculation may also rest on runs that weren't added for it."]}}